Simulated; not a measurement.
{"formula": "Li2Pr2Ge3", "space_group": "Cmcm", "property": "plasma frequency and Fermi velocity", "method": {"name": "r²SCAN", "program": "Our DFT code and BoltzTraP2 26.3.1", "known_error": "In our tests on 28 metals, its plasma frequencies missed the measured ones by 13% in the median and were mostly too high, most of all in the magnets Fe and FeSn, at 1.7 and 2.6 times the measured."}, "notes": ["BoltzTraP2 interpolated the bands from 6080 irreducible k-points. The sums over the Fermi surface are at 300 K, without spin–orbit coupling. The plasma frequency is Drude's, unscreened. All electrons are taken to have one mean free path λ, which isn't calculated. Correlations that make electrons heavier are left out.", "The remaining notes are on the crystal's structure and ground state.", "Pr is calculated as trivalent, with its 4f electrons held in the core, so their moment and levels are left out. Its PAW file is pslibrary's, regenerated with an added f projector that was set by agreement with VASP."], "structure": {"cell": {"a": 4.476, "b": 18.832, "c": 6.97}, "sites": [["Li", "8f", 0, 0.1904, 0.0616], ["Pr", "4c", 0, 0.3415, 0.25], ["Pr", "4c", 0, 0.5526, 0.25], ["Ge", "4c", 0, 0.72, 0.25], ["Ge", "8f", 0, 0.061, 0.5693]], "relaxed_in": "r²SCAN", "starting_structure": "a measured one from the Crystallography Open Database"}, "values": {"plasma_frequency_eV": 1.92, "rms_fermi_velocity_1e5_m_per_s": 4.35, "resistivity_times_mean_free_path_1e-16_ohm_m2": 63.5, "lowest_plasma_frequency_eV": 1.36, "highest_plasma_frequency_eV": 2.18, "resistivity_times_mean_free_path_along_best_axis_1e-16_ohm_m2": 48.5, "resistivity_times_mean_free_path_along_worst_axis_1e-16_ohm_m2": 127}, "ground_state": {"method": "r²SCAN", "program": "our DFT code", "energy_above_hull_meV_per_atom": 0, "magnetic_order_without_4f_moments": "none"}, "notes_on_the_results": {"notes": ["The plasma frequency is 2.18 eV along a, 2.11 along c and 1.36 along b, with a root mean square of 1.92. On their own k-mesh, these sums have 0.16 states per eV and atom at the Fermi level.", "The resistivity times λ is 48.5 × 10⁻¹⁶ Ω m² along a, 53.3 along c and 127 along b, with a harmonic mean of 63.5."]}, "run_times": {"this_property": ["Our DFT code, r²SCAN single point with band energies, 14 runs (14 atoms, 162 k-points): from 11 s (bands at 62 k-points) to 1.7 min (bands at 2,027 k-points) on 16 vCPUs (AMD EPYC), summing to 9.7 min.", "BoltzTraP2, band interpolation and Boltzmann transport, 5 runs (14 atoms, 5 bands): from 2 s (62 irreducible k-points) to 30 s (2,261 irreducible k-points) on 4 vCPUs (AMD EPYC), summing to 44 s.", "BoltzTraP2, band interpolation and Boltzmann transport (14 atoms, 5 bands, 6,080 irreducible k-points): 1.8 min on 32 vCPUs (Intel Xeon).", "Together these used 3.6 vCPU-hours."]}}